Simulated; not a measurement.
{"formula": "Ho2Se3", "space_group": "Fddd", "property": "lattice thermal conductivity", "of": {"temperature_K": 600}, "method": {"name": "the phonons' Boltzmann equation with three-phonon, four-phonon and isotope scattering, and wave-like tunnelling between branches, on forces from r²SCAN+rVV10", "program": "Our DFT code, phono3py 4.13 and FourPhonon 1.3, with our own scripts for the force constants", "known_error": "In our test of r²SCAN near 300 K on 44 crystals that are bonded in three dimensions, it lay typically 13% above single crystals' measured values and 50% above polycrystals', and one in ten was off by a factor of 2."}, "notes": ["The conductivity is a mean over directions, for the perfect lattice as it is at 0 K, whether or not that survives to this temperature.", "The force constants were fitted to the forces in 70 randomly displaced supercells, with Born charges found by perturbation theory in our DFT code with r²SCAN.", "The strongest bonds set the cubic forces' share, which says little of a loosely held atom.", "The carriers' medians are weighted by the heat that each mode carries, and that of the free path needn't be the product of the other two. These medians follow whichever modes still carry the heat, so more scattering can raise them.", "Branches are counted from the lowest at each wavevector.", "The phonons' mesh has 300 wavevectors, and a listed mode's share of the heat is that of all its equivalent wavevectors together. The modes nearest Γ also stand for the longer waves that the mesh misses, so their shares, and those of the lowest frequencies, depend on the mesh.", "Tunnelling between branches is in the conductivity, and is left out of the shares of the heat and of the medians.", "The 4f levels of Ho, which scatter phonons and hold heat in a real crystal, are left out.", "An element's sites are numbered in the order in which the structure lists them.", "Wavevectors q are in the reciprocal axes of the conventional cell.", "Our tests of these vibrations against measurement had no crystal with a partly filled 4f shell in the core.", "The remaining notes are on the crystal's structure and ground state.", "Ho is calculated as trivalent, with its 4f electrons held in the core, so their moment and levels are left out. Its PAW file is pslibrary's, regenerated with an added f projector that was set by agreement with VASP.", "The gap in r²SCAN+rVV10 is typically 20 to 30% too narrow, by our tests."], "structure": {"origin_choice": 2, "cell": {"a": 8.101, "b": 11.363, "c": 24.185}, "sites": [["Ho", "16g", 0.125, 0.125, 0.0409], ["Ho", "16g", 0.125, 0.125, 0.3776], ["Se", "16e", 0.369, 0.125, 0.125], ["Se", "32h", 0.1185, 0.3731, 0.2064]], "relaxed_in": "r²SCAN+rVV10", "starting_structure": "a calculated one from the Materials Project"}, "values": {"conductivity_W_per_m_K": 1.5, "conductivity_by_axis_W_per_m_K": {"a": 1.5, "b": 1.4, "c": 1.4}, "isotopically_pure_conductivity_W_per_m_K": 1.5, "conductivity_in_100_nm_grains_W_per_m_K": 1.0, "conductivity_by_axis_within_one_100_nm_grain_W_per_m_K": {"a": 1.1, "b": 1.0, "c": 1.1}, "frequency_below_which_heat_is_carried_in_100_nm_grains_cm-1": {"50%": 38, "90%": 90}, "percent_of_heat_by_the_lowest_three_branches_in_100_nm_grains": 57, "lattice_thermal_diffusivity_mm2_per_s": 0.99, "isochoric_heat_capacity_MJ_per_m3_K": 1.47, "heat_carriers": {"median_free_path_nm": 29, "median_speed_km_per_s": 1.8, "median_lifetime_ps": 13, "percent_of_heat_capacity_that_carries_half_the_heat": 0.69}, "frequency_below_which_heat_is_carried_cm-1": {"50%": 33, "90%": 77}, "percent_of_heat_by_frequency_cm-1": {"0 to 20": 26, "20 to 40": 40, "40 to 60": 18, "60 to 80": 7, "80 to 100": 4, "100 to 120": 2, "over 120": 4}, "percent_of_heat_by_branch": {"1": 29, "2": 20, "3": 20, "4": 7, "5": 7, "6": 2, "7 to 60": 15}, "modes_that_carry_the_most_heat": [{"branch": 2, "at": "q = (0, 1/5, 0)", "equivalent_wavevectors": 2, "frequency_cm-1": 12, "speed_km_per_s": 1.9, "lifetime_ps": 160, "percent_of_heat": 3.8}, {"branch": 1, "at": "q = (1/5, 0, 1/3)", "equivalent_wavevectors": 4, "frequency_cm-1": 18, "speed_km_per_s": 1.8, "lifetime_ps": 72, "percent_of_heat": 3.4}, {"branch": 1, "at": "q = (0, 0, 1/3)", "equivalent_wavevectors": 2, "frequency_cm-1": 9, "speed_km_per_s": 1.9, "lifetime_ps": 220, "percent_of_heat": 3.4}, {"branch": 1, "at": "q = (1/5, 0, 0)", "equivalent_wavevectors": 2, "frequency_cm-1": 16, "speed_km_per_s": 1.9, "lifetime_ps": 91, "percent_of_heat": 3.1}, {"branch": 1, "at": "q = (0, 1/5, 0)", "equivalent_wavevectors": 2, "frequency_cm-1": 11, "speed_km_per_s": 1.9, "lifetime_ps": 140, "percent_of_heat": 3.1}, {"branch": 3, "at": "q = (0, 0, 1/3)", "equivalent_wavevectors": 2, "frequency_cm-1": 18, "speed_km_per_s": 3.8, "lifetime_ps": 45, "percent_of_heat": 2.9}, {"branch": 3, "at": "q = (1/5, 1/5, 0)", "equivalent_wavevectors": 4, "frequency_cm-1": 33, "speed_km_per_s": 3.0, "lifetime_ps": 21, "percent_of_heat": 2.5}, {"branch": 3, "at": "q = (1/5, 1/5, 1/3)", "equivalent_wavevectors": 8, "frequency_cm-1": 38, "speed_km_per_s": 3.0, "lifetime_ps": 12, "percent_of_heat": 2.5}], "heat_capacity_weighted_anharmonic_linewidth_percent_of_frequency": 2.5, "cubic_forces_at_classical_thermal_displacements_percent_of_harmonic": 25, "four_phonon_percent_of_heat_carrying_phonons_scattering": 8, "tunnelling_percent_of_conductivity": 13}, "ground_state": {"method": "r²SCAN+rVV10", "program": "our DFT code", "energy_above_hull_meV_per_atom": 0, "magnetic_order_without_4f_moments": "none"}, "notes_on_the_results": {"notes": ["The conductivity would be 8% higher without four-phonon scattering, and 4% higher in the relaxation-time approximation.", "Our own correction for the longest sound waves, which phono3py's mesh samples poorly, gives 13% of the conductivity.", "The grains' walls are taken to scatter every phonon. The conductivity in grains includes 0.19 W/(m K) of tunnelling, which was calculated again with the walls' scattering added to the modes' widths. The values by axis within one grain include tunnelling.", "Tunnelling isn't calculated again for the mean values without four-phonon scattering and with one isotope of each element, but is held at 0.19 W/(m K).", "By the fitted force constants, the lowest optical mode at Γ is 38 cm⁻¹, moving the atoms mostly along b, with 70% of its kinetic energy on Ho (48% on Ho2 and 22% on Ho1) and 30% on Se (16% on Se1 and 14% on Se2); and the lowest mode of the waves that double the cell, at the zone-boundary point q = (0, 0, 1), is 24 cm⁻¹, moving the atoms mostly along b, with 62% of its kinetic energy on Ho (35% on Ho2 and 27% on Ho1) and 38% on Se (23% on Se2 and 15% on Se1). Under 40 cm⁻¹ the fit can be off by tens of cm⁻¹, and can hide a weak instability. A mode can be low because its atoms are heavy, so these shares needn't show which atom is held most loosely.", "A separate calculation of its harmonic spectrum, by frozen waves, found no imaginary mode at its own wavevectors."]}, "run_times": {"this_property": ["Drawing of randomly displaced supercells: 1 s on 4 vCPUs (Intel Xeon).", "Our DFT code, r²SCAN+rVV10 single point, 74 runs: from 16 s (80 atoms, 2 k-points) to 87 s (100 atoms, 2×2×2 k-mesh) on 16 vCPUs (AMD EPYC), summing to 45 min.", "Our DFT code, r²SCAN DFPT permittivity and Born charges with their ground state (20 atoms, 32 k-points, 64-point k-mesh for the field's response in a reduced basis): 8.0 min on 16 vCPUs (AMD EPYC).", "phono3py and FourPhonon, phonon Boltzmann transport with three-phonon scattering and randomly sampled four-phonon processes, after a fit of force constants to given forces (20 atoms, 300 three-phonon q-points): 3.3 min on 16 vCPUs (AMD EPYC).", "Together these used 15 vCPU-hours."]}}